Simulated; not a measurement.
{"formula": "TmMn4Al8", "space_group": "I4/mmm", "property": "altermagnetism and spin splitting", "method": {"name": "r²SCAN", "program": "our DFT code", "known_error": "Its classing of a given order agreed with a second analysis for all 137 antiferromagnets in our tests, so it is as sure as the calculated order and structure."}, "notes": ["The class leaves out the moments of the 4f electrons that are held in the core, and so holds only while those have no order of their own.", "The remaining notes are on the crystal's structure and ground state.", "Tm is calculated as trivalent, with its 4f electrons held in the core, so their moment and levels are left out. Its PAW file is pslibrary's, regenerated with an added f projector that was set by agreement with VASP.", "A non-collinear magnetic order, of which none was calculated, may be lower.", "r²SCAN can give a metal moments that are too large, or that the real one lacks, and can choose the wrong order."], "caution": "The crystal's structure or ground state is in some doubt; see the notes after the results.", "values": {"is_altermagnet_without_4f_moments": false, "largest_spin_moment_within_a_sphere_without_4f_moments_μB": 2.69, "best_other_order_less_best_altermagnet_meV_per_magnetic_atom": -74}, "structure": {"cell": {"a": 8.854, "c": 5.073}, "sites": [["Tm", "2a", 0, 0, 0], ["Mn", "8f", 0.25, 0.25, 0.25], ["Al", "8i", 0.3411, 0, 0], ["Al", "8j", 0.2798, 0.5, 0]], "relaxed_in": "r²SCAN", "starting_structure": "a calculated one from the Materials Project"}, "ground_state": {"method": "r²SCAN", "program": "our DFT code", "energy_above_hull_meV_per_atom": 0, "magnetic_order_without_4f_moments": "antiferromagnetic"}, "notes_on_the_results": {"notes": ["In the calculated order, spins are opposed in all of the Mn–Mn pairs at 2.54 Å. The real crystal's pattern can be another.", "It isn't an altermagnet, since a translation takes one spin's atoms to the other's, which makes the two spins' bands the same at every k-point. Of the orders that were searched, the best altermagnet lies 74 meV per Mn higher. That compares the best order of each sort on the structure and k-points of the search's rougher runs, and so leaves out what each gains by relaxing.", "The remaining notes are on the crystal's structure and ground state.", "Against the structure on which the magnetic orders were first compared, the lowest one's relaxation strains the crystal by up to 2.4% and shifts atoms by up to 0.04 Å."]}}